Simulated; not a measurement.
{"formula": "ErBi2O4Cl", "space_group": "P4/mmm", "property": "Seebeck coefficient against doping and temperature", "of": {"carriers": "holes"}, "method": {"name": "Boltzmann equation at a constant relaxation time, on r²SCAN's bands with spin–orbit coupling", "program": "VASP 6.6.1 and BoltzTraP2 26.3.1", "known_error": "In our only tests with gaps over 1 eV in r²SCAN, on three oxides and TiCoSb, whose gaps reach 2.2 eV, it fell short of all 14 measured coefficients, typically by a third."}, "notes": ["The bands are VASP's, with its own PAW files, since our DFT code can't give spin–orbit coupling with the PAW files that we made to hold 4f in the core. So their gap without the coupling can differ from the ground state's.", "BoltzTraP2 interpolated the bands from 214 k-points that symmetry leaves distinct, and misses further points near the edges by about 1 meV.", "Each mass is that of one parabolic band with as many holes and the same conductivity or Seebeck coefficient.", "The values without an axis are for grains of all orientations side by side.", "While one sign of carrier conducts, the coefficient depends on how the relaxation time changes with energy, and not on its length. The second set of values has scattering in proportion to the density of states, which in doped crystals missed measurements by more, nearly always falling short, and sometimes had the wrong sign.", "Doping only moves the Fermi level in the static crystal's bands, which is crude at 10²¹ per cm³. Phonon drag and polarons are left out, and whether the crystal can be so doped or so heated isn't calculated.", "The remaining notes are on the crystal's structure and ground state.", "Er is calculated as trivalent, with its 4f electrons held in the core, so their moment and levels are left out. Its PAW file is pslibrary's, regenerated with an added f projector that was set by agreement with VASP.", "The gap in r²SCAN is typically 20 to 30% too narrow, by our tests.", "With spin–orbit coupling a gap in r²SCAN is usually too narrow, so it needn't be nearer the real one than the gap without.", "The ground state's values with spin–orbit coupling are our DFT code's without it, plus the changes that VASP finds in r²SCAN, since our DFT code can't add it with our PAW files that hold 4f electrons in the core."], "caution": "Some of these results are doubtful; see the notes after them.", "values": {"net_doping_per_cm3": [1e+18, 1e+19, 1e+20, 1e+21], "seebeck_coefficient_microvolt_per_K": {"300 K": [578, 381, 194, 79], "600 K": [693, 496, 303, 144], "900 K": [761, 563, 367, 187]}, "seebeck_coefficient_with_scattering_by_density_of_states_microvolt_per_K": {"300 K": [519, 323, 140, -4], "600 K": [612, 414, 220, 59], "900 K": [680, 482, 287, 119]}, "seebeck_coefficient_by_axis_microvolt_per_K": {"a": {"300 K": [576, 379, 192, 78], "600 K": [694, 496, 303, 149], "900 K": [768, 570, 374, 196]}, "c": {"300 K": [584, 386, 200, 84], "600 K": [693, 495, 301, 133], "900 K": [746, 548, 351, 163]}}, "conductivity_over_relaxation_time_1e18_per_ohm_m_s": {"300 K": [0.027, 0.27, 2.6, 21], "600 K": [0.022, 0.22, 2.2, 18], "900 K": [0.018, 0.18, 1.8, 15]}, "conductivity_over_relaxation_time_by_axis_1e18_per_ohm_m_s": {"a": {"300 K": [0.029, 0.29, 2.8, 21], "600 K": [0.023, 0.23, 2.3, 19], "900 K": [0.019, 0.19, 1.9, 17]}, "c": {"300 K": [0.023, 0.23, 2.3, 20], "600 K": [0.02, 0.2, 1.9, 16], "900 K": [0.015, 0.15, 1.5, 13]}}, "undoped_seebeck_coefficient_microvolt_per_K": {"900 K": -627}, "undoped_seebeck_coefficient_with_scattering_by_density_of_states_microvolt_per_K": {"900 K": -968}, "undoped_seebeck_coefficient_by_axis_microvolt_per_K": {"a": {"900 K": -662}, "c": {"900 K": -512}}, "undoped_conductivity_over_relaxation_time_1e18_per_ohm_m_s": {"900 K": 0.00015}, "undoped_conductivity_over_relaxation_time_by_axis_1e18_per_ohm_m_s": {"a": {"900 K": 0.00018}, "c": {"900 K": 0.0001}}, "undoped_carriers_of_each_sign_per_cm3": {"900 K": 1600000000000000.0}, "fermi_level_below_the_valence_band_top_eV": {"300 K": [-0.11, -0.05, 0.02, 0.15], "600 K": [-0.28, -0.16, -0.04, 0.12], "900 K": [-0.49, -0.31, -0.13, 0.07]}, "conductivity_mass_in_electron_masses": {"300 K": [1.0, 1.0, 1.1, 1.4], "600 K": [1.3, 1.3, 1.3, 1.6], "900 K": [1.6, 1.6, 1.6, 1.8]}, "seebeck_mass_in_electron_masses": {"300 K": [1.9, 1.9, 2.0, 2.8], "600 K": [2.4, 2.4, 2.4, 2.9], "900 K": [2.7, 2.7, 2.7, 2.9]}, "highest_power_factor_over_relaxation_time_1e10_W_per_m_K2_s": {"300 K": 13, "600 K": 37, "900 K": 54}, "doping_at_that_power_factor_per_cm3": {"300 K": 1e+21, "600 K": 1e+21, "900 K": 1e+21}, "seebeck_coefficient_at_that_power_factor_microvolt_per_K": {"300 K": 79, "600 K": 144, "900 K": 187}, "with_a_coefficient_of_at_least_100_microvolt_per_K": {"highest_power_factor_over_relaxation_time_1e10_W_per_m_K2_s": {"300 K": 11}, "doping_at_that_power_factor_per_cm3": {"300 K": 5e+20}, "seebeck_coefficient_at_that_power_factor_microvolt_per_K": {"300 K": 101}}, "gap_of_these_bands_eV": 1.74}, "structure": {"cell": {"a": 3.84, "c": 8.956}, "sites": [["Er", "1a", 0, 0, 0], ["Bi", "2h", 0.5, 0.5, 0.2761], ["O", "4i", 0, 0.5, 0.1513], ["Cl", "1b", 0, 0, 0.5]], "relaxed_in": "r²SCAN", "starting_structure": "a measured one from the Crystallography Open Database"}, "ground_state": {"method": "r²SCAN", "program": "our DFT code", "energy_above_hull_meV_per_atom": 0, "magnetic_order_without_4f_moments": "none"}, "notes_on_the_results": {"notes": ["The bands have a gap of 1.74 eV, against a gap of 1.90 eV without spin–orbit coupling. The 4f electrons of Er are held in the core. That leaves out their moments, which would scatter the carriers, and their levels, which may lie in the gap and trap them.", "Within 0.3 eV of their top, the valence bands have maxima at R (2 valleys), at a point near k = (0.18, 0, 0) (4 valleys, 0.17 eV lower) and at M (one valley, 0.25 eV lower). Here k is in the reciprocal axes of the conventional cell. Valleys with a barrier of under 15 meV between them count as one.", "The undoped values hang on the gap, and the coefficient above all on the assumption that electrons and holes have the same relaxation time. At 900 K they hold only for a perfect crystal, since a real one's defects can outnumber so few carriers. At 900 K the coefficient can be tens of μV/K off, since the sums count no state over 18 kT from the Fermi level. At 300 and 600 K the gap is too wide for the sums to give them.", "The highest power factor is sought among the dopings of 10¹⁷ to 10²¹ per cm³ that give the coefficient the carriers' own sign, and leave the Fermi level within 0.5 eV of the gap. At 300, 600 and 900 K it is still rising at one of those limits. At 300 K its coefficient is under 100 μV/K in size, so the carriers' own conduction of heat would leave a poor thermoelectric.", "The remaining notes are on the crystal's structure and ground state.", "The ground state's band edges weren't searched for again with spin–orbit coupling, so its gap with that may be too wide."]}, "run_times": {"this_property": ["VASP, r²SCAN single point, 2 runs (8 atoms): 40 s (32 k-points, light settings) and 85 s (144 k-points) on 4 vCPUs (AMD EPYC).", "VASP, r²SCAN single point with band energies (8 atoms, 72 k-points, bands at 84 k-points): 4.2 min on 4 vCPUs (AMD EPYC).", "VASP, r²SCAN+SOC single point with band energies, 3 runs (8 atoms, 72 k-points): from 6.9 min (bands at 40 k-points) to 20 min (bands at 156 k-points) on 16 vCPUs (AMD EPYC), summing to 36 min.", "BoltzTraP2, band interpolation and Boltzmann transport (8 atoms, 5 bands, 214 irreducible k-points): 5 s on 4 vCPUs (AMD EPYC).", "BoltzTraP2, band interpolation and search for valleys (8 atoms, 5 bands, 214 irreducible k-points): 3 s on 4 vCPUs (AMD EPYC).", "Together these used 10 vCPU-hours."]}}